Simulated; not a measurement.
{"series": "Cl (off-centre in a vacancy of Ru) paired with another guest in Ru", "what_changes": "the other guest", "about": "These values are gathered from the members' own records, and the series may have further members that aren't given here. A pair of members is compared in the methods that have both. The methods disagree on it if two put it in opposite orders, each by more than any stated margin, and it's otherwise too close to tell if one is within that margin. Signs are counted likewise. A percentage is null where the mean size is within the margin. Agreement between methods doesn't show that they're right.", "quantities": [{"quantity": "the greatest binding energy among the forms calculated, positive where the two attract, in eV", "methods_and_checks": ["Plane-wave PAW DFT in VASP 6.6.1, at 0 K and with no zero-point energy, in one periodic supercell of the ideal crystal. The learned potential PET-MAD proposed starts, and r²SCAN relaxed them. PBEsol and RPBE are single points on those structures, scaled to each one's own volume, and might themselves prefer others. All three share r²SCAN's corrections for a denser k-mesh and for elastic images. Against five measured pairs of substitutional metals in Cu and Ag, r²SCAN's mean error is 0.03 eV (29%), and it missed our mark on their differences, so close members may be out of order. It binds six measured pairs with interstitial guests in Nb and Ta 8 to 80% too weakly, which met our mark for two interstitials, and missed it for an interstitial with a substitutional guest. Compounds haven't been checked. In three tests in Al and Cu, a larger cell moved r²SCAN's values by 0.001 to 0.08 eV (2 to 60%)."], "members": [{"member": "Al (in place of Ru)", "note": "r²SCAN's are 3.08 Å apart. Its own record lists doubts.", "r²SCAN": 0.226, "PBEsol": 0.273, "RPBE": 0.226}, {"member": "C (between the sites)", "note": "r²SCAN's are 2.46 Å apart. Its own record lists doubts.", "r²SCAN": 0.575, "PBEsol": 0.556, "RPBE": 0.479}, {"member": "Cl (off-centre in a vacancy of Ru)", "note": "r²SCAN's are 2.81 Å apart. Its own record lists doubts.", "r²SCAN": 1.209, "PBEsol": 1.091, "RPBE": 1.067}, {"member": "Cu (in place of Ru)", "note": "r²SCAN's are 2.73 Å apart. Its own record lists doubts.", "r²SCAN": 0.395, "PBEsol": 0.382, "RPBE": 0.36}, {"member": "F (off-centre in a vacancy of Ru)", "note": "r²SCAN's are 2.56 Å apart. Its own record lists doubts.", "r²SCAN": 1.488, "PBEsol": 1.389, "RPBE": 1.344}, {"member": "H (between the sites)", "note": "r²SCAN's are 2.37 Å apart. Its own record lists doubts.", "r²SCAN": 0.326, "PBEsol": 0.303, "RPBE": 0.287}, {"member": "N (between the sites)", "note": "r²SCAN's are 2.50 Å apart. Its own record lists doubts.", "r²SCAN": 1.074, "PBEsol": 1.04, "RPBE": 0.972}, {"member": "O (between the sites)", "note": "r²SCAN's are 2.18 Å apart. Its own record lists doubts.", "r²SCAN": 1.428, "PBEsol": 1.502, "RPBE": 1.404}, {"member": "Si (in place of Ru)", "note": "r²SCAN's are 3.16 Å apart. Its own record lists doubts.", "r²SCAN": 0.316, "PBEsol": 0.328, "RPBE": 0.292}, {"member": "Ti (in place of Ru)", "note": "r²SCAN's are 2.30 Å apart. Its own record lists doubts.", "r²SCAN": 0.383, "PBEsol": 0.355, "RPBE": 0.34}], "agreement": {"margin": 0.02, "all methods": {"on_each_member's_sign": {"agree": 10, "disagree": 0}, "on_each_pair's_order": {"agree": 42, "disagree": 1, "too_close_to_tell": 2}}, "PBEsol against r²SCAN": {"on_each_member's_sign": {"agree": 10, "disagree": 0}, "on_each_pair's_order": {"agree": 42, "disagree": 1, "too_close_to_tell": 2}, "mean_difference": -0.0201, "mean_absolute_difference_as_percent_of_the_mean_size": 6.3, "mean_absolute_difference_in_changes_between_members_as_percent_of_their_mean_size": 11.7}, "RPBE against r²SCAN": {"on_each_member's_sign": {"agree": 10, "disagree": 0}, "on_each_pair's_order": {"agree": 42, "disagree": 1, "too_close_to_tell": 2}, "mean_difference": -0.0649, "mean_absolute_difference_as_percent_of_the_mean_size": 8.7, "mean_absolute_difference_in_changes_between_members_as_percent_of_their_mean_size": 10.5}}}, {"quantity": "the binding energy of the closest form calculated (r²SCAN's lowest of any within 0.15 Å of the least distance), positive where the two attract, in eV", "methods_and_checks": ["Plane-wave PAW DFT in VASP 6.6.1, at 0 K and with no zero-point energy, in one periodic supercell of the ideal crystal. The learned potential PET-MAD proposed starts, and r²SCAN relaxed them. PBEsol and RPBE are single points on those structures, scaled to each one's own volume, and might themselves prefer others. All three share r²SCAN's corrections for a denser k-mesh and for elastic images. Against five measured pairs of substitutional metals in Cu and Ag, r²SCAN's mean error is 0.03 eV (29%), and it missed our mark on their differences, so close members may be out of order. It binds six measured pairs with interstitial guests in Nb and Ta 8 to 80% too weakly, which met our mark for two interstitials, and missed it for an interstitial with a substitutional guest. Compounds haven't been checked. In three tests in Al and Cu, a larger cell moved r²SCAN's values by 0.001 to 0.08 eV (2 to 60%)."], "members": [{"member": "Al (in place of Ru)", "note": "r²SCAN's are 2.88 Å apart. Its own record lists doubts.", "r²SCAN": 0.128, "PBEsol": 0.165, "RPBE": 0.141}, {"member": "C (between the sites)", "note": "r²SCAN's are 2.46 Å apart. Its own record lists doubts.", "r²SCAN": 0.575, "PBEsol": 0.556, "RPBE": 0.479}, {"member": "Cl (off-centre in a vacancy of Ru)", "note": "r²SCAN's are 2.81 Å apart. Its own record lists doubts.", "r²SCAN": 1.209, "PBEsol": 1.091, "RPBE": 1.067}, {"member": "Cu (in place of Ru)", "note": "r²SCAN's are 2.73 Å apart. Its own record lists doubts.", "r²SCAN": 0.395, "PBEsol": 0.382, "RPBE": 0.36}, {"member": "F (off-centre in a vacancy of Ru)", "note": "r²SCAN's are 2.56 Å apart. Its own record lists doubts.", "r²SCAN": 1.488, "PBEsol": 1.333, "RPBE": 1.282}, {"member": "H (between the sites)", "note": "r²SCAN's are 2.13 Å apart. Its own record lists doubts.", "r²SCAN": 0.247, "PBEsol": 0.179, "RPBE": 0.205}, {"member": "N (between the sites)", "note": "r²SCAN's are 2.50 Å apart. Its own record lists doubts.", "r²SCAN": 1.074, "PBEsol": 1.04, "RPBE": 0.972}, {"member": "O (between the sites)", "note": "r²SCAN's are 2.18 Å apart. Its own record lists doubts.", "r²SCAN": 1.428, "PBEsol": 1.502, "RPBE": 1.404}, {"member": "Si (in place of Ru)", "note": "r²SCAN's are 3.16 Å apart. Its own record lists doubts.", "r²SCAN": 0.316, "PBEsol": 0.328, "RPBE": 0.292}, {"member": "Ti (in place of Ru)", "note": "r²SCAN's are 2.30 Å apart. Its own record lists doubts.", "r²SCAN": 0.383, "PBEsol": 0.355, "RPBE": 0.34}], "agreement": {"margin": 0.02, "all methods": {"on_each_member's_sign": {"agree": 10, "disagree": 0}, "on_each_pair's_order": {"agree": 42, "disagree": 1, "too_close_to_tell": 2}}, "PBEsol against r²SCAN": {"on_each_member's_sign": {"agree": 10, "disagree": 0}, "on_each_pair's_order": {"agree": 42, "disagree": 1, "too_close_to_tell": 2}, "mean_difference": -0.0312, "mean_absolute_difference_as_percent_of_the_mean_size": 7.7, "mean_absolute_difference_in_changes_between_members_as_percent_of_their_mean_size": 13.3}, "RPBE against r²SCAN": {"on_each_member's_sign": {"agree": 10, "disagree": 0}, "on_each_pair's_order": {"agree": 43, "disagree": 1, "too_close_to_tell": 1}, "mean_difference": -0.0701, "mean_absolute_difference_as_percent_of_the_mean_size": 10.0, "mean_absolute_difference_in_changes_between_members_as_percent_of_their_mean_size": 12.4}}}]}